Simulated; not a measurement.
{"material": "Mg3Au", "space_group": "P6_3/mmc (194)", "method": "Plane-wave PAW DFT in our DFT code, on a perfect, fully ordered crystal, which may really be disordered, or stable only at another pressure or temperature. The main method, r²SCAN, relaxed it at 0 K within its space group, and searched its primitive cell for a lower electronic or magnetic state. Its Fermi surface is in r²SCAN, PBEsol, LAK (the meta-GGA of Lebeda, Aschebrock and Kümmel), HSE06 and r²SCAN with spin–orbit coupling, all from that structure and any moments, with no further search. Spin–orbit coupling is left out unless it's named. The interpolated bands were cut into sheets at a row of energies, for a thermal mean at 295 K, and Chambers's formula was summed over the electrons' semiclassical orbits on them, without magnetic breakdown. Except in any section on phonons, the scattering isn't calculated. Every state is assumed to have either the same mean free path λ or the same relaxation time, whose size then cancels from the weak-field Hall coefficient. In r²SCAN, PBEsol and r²SCAN with spin–orbit coupling the sheets are the program's coarser ones, since the run with the usual ones failed. The Hall tensors for assumed scattering in r²SCAN, PBEsol and r²SCAN with spin–orbit coupling, at 295 K, and any bands' parts of them, come instead from further runs, in which our own code summed the weak-field limit of Chambers's formula over the sheets' triangles, with no orbits. Those sheets were cut at the usual accuracy, though in r²SCAN, PBEsol and r²SCAN with spin–orbit coupling without the program's optional refinement.", "definitions": "The Hall tensor R is that of E = (R B) × J, and is negative for electrons. Its mean is a third of its trace. The Hall density is 1/|eR|, from that mean, and counts the carriers only for a single round pocket. ρλ is the resistivity times an equal path, and its mean is that of the mean conductivity. The Hall mobility is the size of the mean R over the mean resistivity, so in an anisotropic metal it mixes directions. It's left out where the anisotropy is extreme, or puts it above the mobility for every choice of axes. The ballistic conductance is per area of the named plane. x lies along a, y in the plane of a and b, and z at right angles to both.", "tests": "Our tests, as shares of a Hall tensor's largest component (or of 0.5e-10 m³/C, if that is more), for assumed scattering: in the main method, finer meshes and sheets moved about 4,000 metals' tensors at 0 K by a median 0.3%, about one in 100 by over 10%, and the worst by 56%. Our own sum over the triangles stands in for the orbits where the usual sheets failed, where ρλ differs over tenfold between directions, or where the tensors at 0 and 295 K lie very far apart. In PBEsol, VASP with BoltzTraP2 repeated 131 cells of up to 8 atoms within a median 2.5% for equal paths and 5% for equal times, though a tenth were over about 20% off, and the worst 73%. The finer settings moved the mean transverse magnetoresistance at 100 T nm by a median 0.3% of itself and up to 20%, where it's over 0.001%. HSE06's k-mesh is twice as coarse as the others', and neither it nor the phonons' meshes were tested.", "lab_check": "Our Hall coefficients missed their lab check, which was fixed beforehand for equal paths. In 15 nonmagnetic compounds at room temperature, two of them silicides and none an aluminide, the main method's differed from the measured ones by a median 59%, with one sign wrong, and 5 of 14 elements' signs were wrong too. For equal times the compounds' differed by 57%, with no sign wrong. With the phonons' own scattering they differed by 39%, with no sign wrong, in the 14 that gave a value. Most of the measurements are of films or were read off figures, and three doubtful ones were left out. Other studies of three of our worst misses, which we looked for only afterwards, differ from those used by up to tenfold and lie nearer to ours, so these figures may overstate our errors up to twofold.", "series": ["The Au–Mg system: Hall coefficients", "Crystals in P6_3/mmc with 2+4 Mg and 2 X in the primitive cell: Hall coefficients"], "doubts": ["Some of these results are doubtful; see the notes after them."], "with_the_phonons'_scattering": "Its phonons weren't calculated, so its stability is unchecked too.", "Hall_coefficient_at_295_K_for_assumed_scattering_1e-10_m3_C": {"r²SCAN": {"equal_mean_free_paths": {"field along a": 3.15, "field along c": 1.49, "mean": 2.59}, "equal_relaxation_times": {"field along a": 2.72, "field along c": 2.12, "mean": 2.52}}, "PBEsol": {"equal_mean_free_paths": {"field along a": 2.88, "field along c": 1.21, "mean": 2.32}, "equal_relaxation_times": {"field along a": 2.32, "field along c": 1.67, "mean": 2.1}}, "LAK": {"equal_mean_free_paths": {"field along a": 2.99, "field along c": 1.43, "mean": 2.47}, "equal_relaxation_times": {"field along a": 2.52, "field along c": 2.07, "mean": 2.37}}, "HSE06": {"equal_mean_free_paths": {"field along a": 3.07, "field along c": 1.34, "mean": 2.49}, "equal_relaxation_times": {"field along a": 2.57, "field along c": 1.87, "mean": 2.33}}, "r²SCAN with spin–orbit coupling": {"equal_mean_free_paths": {"field along a": 3.04, "field along c": 1.75, "mean": 2.61}, "equal_relaxation_times": {"field along a": 1.85, "field along c": 2.2, "mean": 1.96}}}, "its_mean_for_equal_paths": {"sign": "All 5 methods with a value have it positive, though they share that assumption.", "range_across_methods_1e-10_m3_C": 0.29, "as_percent_of_their_mean_size": 12.0}, "from_that_mean": {"r²SCAN": {"sign": "as of holes", "Hall_density_1e22_per_cm3": 2.41, "Hall_density_per_atom": 0.481, "Hall_mobility_for_each_nm_of_path_cm2_V_s": 1.75}, "PBEsol": {"sign": "as of holes", "Hall_density_1e22_per_cm3": 2.69, "Hall_density_per_atom": 0.538, "Hall_mobility_for_each_nm_of_path_cm2_V_s": 1.61}, "LAK": {"sign": "as of holes", "Hall_density_1e22_per_cm3": 2.53, "Hall_density_per_atom": 0.506, "Hall_mobility_for_each_nm_of_path_cm2_V_s": 1.69}, "HSE06": {"sign": "as of holes", "Hall_density_1e22_per_cm3": 2.5, "Hall_density_per_atom": 0.501, "Hall_mobility_for_each_nm_of_path_cm2_V_s": 1.7}, "r²SCAN with spin–orbit coupling": {"sign": "as of holes", "Hall_density_1e22_per_cm3": 2.39, "Hall_density_per_atom": 0.479, "Hall_mobility_for_each_nm_of_path_cm2_V_s": 1.65}}, "by_band_in_r²SCAN_for_equal_paths": {"about": "The bands near the Fermi level, upwards in energy, but for those with next to no part. Two that a screw axis sticks together on a face of the zone count as one.", "bands": [{"percent_of_the_conductivity": 4.4, "part_of_the_mean_Hall_coefficient_1e-10_m3_C": 0.59}, {"percent_of_the_conductivity": 27.0, "part_of_the_mean_Hall_coefficient_1e-10_m3_C": 1.21}, {"percent_of_the_conductivity": 66.8, "part_of_the_mean_Hall_coefficient_1e-10_m3_C": 1.31}, {"percent_of_the_conductivity": 1.9, "part_of_the_mean_Hall_coefficient_1e-10_m3_C": -0.514}]}, "magnetoresistance": {"about": "The rise of the resistivity in a field, in % and to no finer than 0.001, for equal paths. It depends only on the field times the path. A mean is over fields and currents along x, y and z. These values have no lab check.", "transverse_mean": {"r²SCAN": {"100 T nm": 1.8, "1000 T nm": 38.0}, "PBEsol": {"100 T nm": 1.9, "1000 T nm": 41.0}, "LAK": {"100 T nm": 1.8, "1000 T nm": 39.0}, "HSE06": {"100 T nm": 1.9, "1000 T nm": 39.0}, "r²SCAN with spin–orbit coupling": {"100 T nm": 1.5, "1000 T nm": 40.0}}, "longitudinal_mean": {"r²SCAN": {"100 T nm": 0.76, "1000 T nm": 12.0}, "PBEsol": {"100 T nm": 0.82, "1000 T nm": 13.0}, "LAK": {"100 T nm": 0.79, "1000 T nm": 12.0}, "HSE06": {"100 T nm": 0.76, "1000 T nm": 12.0}, "r²SCAN with spin–orbit coupling": {"100 T nm": 0.36, "1000 T nm": 7.7}}, "in_r²SCAN_at_100_T_nm": {"field along x": {"current along x": 0.73, "current along y": 1.3, "current along z": 2.7}, "field along y": {"current along x": 1.3, "current along y": 0.72, "current along z": 2.7}, "field along z": {"current along x": 1.4, "current along y": 1.4, "current along z": 0.81}}}, "Fermi_surface": {"r²SCAN": {"rho_lambda_1e-16_ohm_m2": {"along a": 13.1, "along c": 20.0, "mean": 14.8}, "mean_speed_1e5_m_s": 10.0, "ballistic_conductance_1e15_S_m2": {"(0001)": 0.413, "(10-10)": 0.541, "(11-20)": 0.527, "(10-11)": 0.534}}, "PBEsol": {"rho_lambda_1e-16_ohm_m2": {"along a": 12.7, "along c": 19.5, "mean": 14.4}, "mean_speed_1e5_m_s": 9.64, "ballistic_conductance_1e15_S_m2": {"(0001)": 0.424, "(10-10)": 0.555, "(11-20)": 0.541, "(10-11)": 0.55}}, "LAK": {"rho_lambda_1e-16_ohm_m2": {"along a": 13.0, "along c": 19.4, "mean": 14.6}, "mean_speed_1e5_m_s": 10.3, "ballistic_conductance_1e15_S_m2": {"(0001)": 0.422, "(10-10)": 0.545, "(11-20)": 0.531, "(10-11)": 0.541}}, "HSE06": {"rho_lambda_1e-16_ohm_m2": {"along a": 12.9, "along c": 20.1, "mean": 14.7}, "mean_speed_1e5_m_s": 11.0, "ballistic_conductance_1e15_S_m2": {"(0001)": 0.411, "(10-10)": 0.548, "(11-20)": 0.533, "(10-11)": 0.541}}, "r²SCAN with spin–orbit coupling": {"rho_lambda_1e-16_ohm_m2": {"along a": 13.8, "along c": 22.2, "mean": 15.8}, "mean_speed_1e5_m_s": 9.16, "ballistic_conductance_1e15_S_m2": {"(0001)": 0.377, "(10-10)": 0.512, "(11-20)": 0.506, "(10-11)": 0.497}}}, "at_0_K": {"Hall_coefficient_1e-10_m3_C": {"r²SCAN": {"equal_mean_free_paths": {"field along a": 3.15, "field along c": 1.46, "mean": 2.59}, "equal_relaxation_times": {"field along a": 2.73, "field along c": 2.1, "mean": 2.52}}}, "largest_change_of_a_component_with_finer_meshes_and_sheets_in_r²SCAN": {"equal_mean_free_paths": {"1e-10_m3_C": 0.004, "percent_of_the_largest_component": 0.1}, "equal_relaxation_times": {"1e-10_m3_C": 0.007, "percent_of_the_largest_component": 0.3}}}, "copper_calculated_likewise": {"Hall_coefficient_at_295_K_1e-10_m3_C": {"with_the_phonons'_scattering": {"r²SCAN": -0.399, "PBEsol": -0.389, "RPBE": -0.477}, "equal_mean_free_paths": {"r²SCAN": -0.357, "PBEsol": -0.358, "LAK": -0.35, "HSE06": -0.375}, "equal_relaxation_times": {"r²SCAN": -0.452, "PBEsol": -0.453, "LAK": -0.444, "HSE06": -0.472}}, "transverse_magnetoresistance_at_100_T_nm_percent": {"r²SCAN": 0.027, "PBEsol": 0.027, "LAK": 0.027, "HSE06": 0.028}}, "structure_in_r²SCAN": {"conventional_cell": {"lengths_A": [4.6718, 4.6718, 8.4693], "angles_deg": [90.0, 90.0, 120.0]}, "primitive_vectors_A": [[4.6718, 0.0, 0.0], [-2.3359, 4.0459, 0.0], [0.0, 0.0, 8.4693]], "fractional_sites": [["Mg", 0.0, 0.0, 0.25], ["Mg", 0.0, 0.0, 0.75], ["Mg", 0.3333, 0.6667, 0.5771], ["Mg", 0.6667, 0.3333, 0.0771], ["Mg", 0.6667, 0.3333, 0.4229], ["Mg", 0.3333, 0.6667, 0.9229], ["Au", 0.3333, 0.6667, 0.25], ["Au", 0.6667, 0.3333, 0.75]]}, "notes_on_the_results": {"doubts": ["In HSE06 the program warned of a possible lower state, with a gap or unpaired spins, though true metals can get that warning too. None was searched for."]}, "run_times": ["r²SCAN relaxation of the crystal, with a search for lower electronic states, in our DFT code (8 atoms): 161 s on 32 vCPUs (Intel Xeon).", "r²SCAN Fermi sheets at 295 K, with their orbits in a magnetic field, in our DFT code, in which at least one calculation stopped for want of memory: 40 s on 16 vCPUs (Intel Xeon).", "r²SCAN Fermi sheets at 295 K, with their orbits in a magnetic field, in our DFT code (8 atoms): 53 s on 16 vCPUs (Intel Xeon).", "r²SCAN Fermi sheets at 0 K, with their orbits in a magnetic field, in our DFT code, 2 runs (8 atoms): 40 to 83 s each on 16 vCPUs (Intel Xeon).", "PBEsol Fermi sheets at 295 K, with their orbits in a magnetic field, in our DFT code, in which at least one calculation stopped for want of memory: 47 s on 16 vCPUs (Intel Xeon).", "PBEsol Fermi sheets at 295 K, with their orbits in a magnetic field, in our DFT code (8 atoms): 25 s on 16 vCPUs (AMD EPYC).", "LAK Fermi sheets at 295 K, with their orbits in a magnetic field, in our DFT code (8 atoms): 357 s on 16 vCPUs (Intel Xeon).", "HSE06 Fermi sheets at 295 K, with their orbits in a magnetic field, in our DFT code (8 atoms): 135 s on 16 vCPUs (AMD EPYC).", "r²SCAN with spin–orbit coupling Fermi sheets at 295 K, with their orbits in a magnetic field, in our DFT code, in which at least one calculation stopped for want of memory: 95 s on 16 vCPUs (Intel Xeon).", "r²SCAN with spin–orbit coupling Fermi sheets at 295 K, with their orbits in a magnetic field, in our DFT code (8 atoms): 31 s on 16 vCPUs (AMD EPYC).", "r²SCAN Fermi sheets at 295 K, for the sum over their triangles, in our DFT code (8 atoms): 22 s on 16 vCPUs (AMD EPYC).", "PBEsol Fermi sheets at 295 K, for the sum over their triangles, in our DFT code (8 atoms): 28 s on 16 vCPUs (AMD EPYC).", "r²SCAN with spin–orbit coupling Fermi sheets at 295 K, for the sum over their triangles, in our DFT code (8 atoms): 33 s on 16 vCPUs (AMD EPYC)."]}